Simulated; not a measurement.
{"formula": "MgGa2TiO6", "space_group": "R3", "property": "Seebeck coefficient against doping and temperature", "of": {"carriers": "electrons"}, "method": {"name": "Boltzmann equation at a constant relaxation time, on HSE06's bands with spin–orbit coupling, as our own script fitted them to its levels and r²SCAN's", "program": "The DFT code and BoltzTraP2 26.3.1", "known_error": "In our only tests with gaps over 1 eV in r²SCAN, on three oxides and TiCoSb, whose gaps reach 2.2 eV, it fell short of all 14 measured coefficients, typically by a third."}, "notes": ["BoltzTraP2 interpolated the bands from 300 k-points that symmetry leaves distinct, and misses further points near the edges by about 2 meV.", "Each mass is that of one parabolic band with as many electrons and the same conductivity or Seebeck coefficient.", "The values without an axis are for grains of all orientations side by side.", "While one sign of carrier conducts, the coefficient depends on how the relaxation time changes with energy, and not on its length. The second set of values has scattering in proportion to the density of states, which in doped crystals missed measurements by more, nearly always falling short, and sometimes had the wrong sign.", "Doping only moves the Fermi level in the static crystal's bands, which is crude at 10²¹ per cm³. Phonon drag and polarons are left out, and whether the crystal can be so doped or so heated isn't calculated.", "The remaining notes are on the crystal's structure and ground state.", "In a wide-gap oxide of Ti, V, Nb, Ta, Mo or W, the gap in r²SCAN is typically 0 to 15% below the measured edge of absorption, by our tests."], "caution": "Some of these results are doubtful; see the notes after them.", "structure": {"cell": {"a": 5.025, "c": 13.615}, "sites": [["Mg", "3a", 0, 0, 0], ["Ga", "3a", 0, 0, 0.2144], ["Ga", "3a", 0, 0, 0.7078], ["Ti", "3a", 0, 0, 0.5004], ["O", "9b", 0.002, 0.315, 0.1079], ["O", "9b", 0.0445, 0.6803, 0.2713]], "relaxed_in": "r²SCAN", "starting_structure": "a calculated one from the Alexandria database"}, "values": {"net_doping_per_cm3": [1e+18, 1e+19, 1e+20, 1e+21], "seebeck_coefficient_microvolt_per_K": {"300 K": [-785, -587, -389, -197], "600 K": [-848, -649, -451, -253], "900 K": [-876, -678, -480, -281]}, "seebeck_coefficient_with_scattering_by_density_of_states_microvolt_per_K": {"300 K": [-728, -530, -333, -148], "600 K": [-815, -616, -418, -224], "900 K": [-856, -658, -460, -263]}, "seebeck_coefficient_by_axis_microvolt_per_K": {"a": {"300 K": [-787, -589, -391, -199], "600 K": [-848, -650, -451, -253], "900 K": [-876, -677, -479, -280]}, "c": {"300 K": [-767, -568, -371, -180], "600 K": [-842, -643, -445, -249], "900 K": [-884, -686, -488, -291]}}, "conductivity_over_relaxation_time_1e18_per_ohm_m_s": {"300 K": [0.0067, 0.067, 0.67, 6.2], "600 K": [0.0046, 0.046, 0.46, 4.4], "900 K": [0.0034, 0.034, 0.34, 3.3]}, "conductivity_over_relaxation_time_by_axis_1e18_per_ohm_m_s": {"a": {"300 K": [0.0091, 0.091, 0.9, 8.5], "600 K": [0.0063, 0.063, 0.62, 6.0], "900 K": [0.0046, 0.046, 0.46, 4.5]}, "c": {"300 K": [0.002, 0.02, 0.2, 1.8], "600 K": [0.0012, 0.012, 0.12, 1.2], "900 K": [0.00092, 0.0092, 0.092, 0.88]}}, "fermi_level_above_the_conduction_band_bottom_eV": {"300 K": [-0.18, -0.12, -0.06, 0.01], "600 K": [-0.41, -0.29, -0.17, -0.05], "900 K": [-0.67, -0.49, -0.31, -0.12]}, "conductivity_mass_in_electron_masses": {"300 K": [4.2, 4.2, 4.2, 4.5], "600 K": [6.1, 6.1, 6.2, 6.5], "900 K": [8.3, 8.3, 8.3, 8.6]}, "seebeck_mass_in_electron_masses": {"300 K": [9.6, 9.6, 9.6, 9.4], "600 K": [7.8, 7.8, 7.7, 7.5], "900 K": [6.5, 6.5, 6.4, 6.3]}, "highest_power_factor_over_relaxation_time_1e10_W_per_m_K2_s": {"300 K": 24, "600 K": 28, "900 K": 26}, "doping_at_that_power_factor_per_cm3": {"300 K": 1e+21, "600 K": 1e+21, "900 K": 1e+21}, "seebeck_coefficient_at_that_power_factor_microvolt_per_K": {"300 K": -197, "600 K": -253, "900 K": -281}, "gap_of_these_bands_eV": 5.08}, "ground_state": {"method": "r²SCAN", "program": "dft", "energy_above_hull_meV_per_atom": 55, "magnetic_order": "none"}, "notes_on_the_results": {"notes": ["The bands are r²SCAN's, corrected by a fit to HSE06's own levels at 48 k-points. Near the edges the fit misses a point that is left out of it by about 4 meV, on average.", "The bands have a gap of 5.08 eV, against a gap of 3.79 eV in r²SCAN with spin–orbit coupling.", "Within 0.3 eV of their bottom, the conduction bands have minima at the zone-boundary point k = (0.5, 0, 0.5) (3 valleys), at the zone-boundary point k = (0, 0, 1.5) (one valley, 0.10 eV higher) and at a point near k = (0.36, 0.33, 0.16) (6 valleys, 0.14 eV higher). Here k is in the reciprocal axes of the conventional cell. Valleys with a barrier of under 15 meV between them count as one.", "The highest power factor is sought among the dopings of 10¹⁷ to 10²¹ per cm³ that give the coefficient the carriers' own sign, and leave the Fermi level within 0.5 eV of the gap. At 300, 600 and 900 K it is still rising at one of those limits."]}, "run_times": {"this_property": ["r²SCAN+SOC single point with band energies, 5 runs (10 atoms, 98 k-points): from 4 s (bands at 10 k-points) to 21 s (bands at 111 k-points) on 16 vCPUs, summing to 73 s.", "Gaussian-process model of a hybrid's correction to the bands, 3 runs: 2 s each on 4 vCPUs (AMD EPYC), summing to 6 s.", "HSE06+SOC single point with band energies, 2 runs (10 atoms, 50 k-points, light settings): 46 s (bands at 17 k-points) and 49 s (bands at 21 k-points) on 16 vCPUs (AMD EPYC).", "BoltzTraP2, band interpolation and Boltzmann transport (10 atoms, 22 bands, 300 irreducible k-points): 9 s on 4 vCPUs (AMD EPYC).", "BoltzTraP2, band interpolation and search for valleys (10 atoms, 22 bands, 300 irreducible k-points): 3 s on 4 vCPUs (AMD EPYC).", "Together these used 46 vCPU-minutes."]}}